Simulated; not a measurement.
{"series": "Loss of X from YX3 as a radical, in the gas", "what_changes": "the ligand X", "about": "These values are gathered from the members' own records, and the series may have further members that aren't given here. A pair of members is compared in the methods that have both. The methods disagree on it if two put it in opposite orders, each by more than any stated margin, and it's otherwise too close to tell if one is within that margin. Signs are counted likewise. A percentage is null where the mean size is within the margin. Agreement between methods doesn't show that they're right.", "quantities": [{"quantity": "the reaction's enthalpy at 298 K, in kJ/mol", "methods_and_checks": ["Single points, in Gaussian bases, on PBE0-D3(BJ) structures, with shared vibrational and spin–orbit terms. CCSD(T) is in a triple-zeta basis, with MP2's correction to quadruple zeta. A member may never have been made. The check that follows covers only the members that are marked as within it. On 30 measured transition metals' bond enthalpies (nearly all to F, Cl or methyl, and none of them to Zr or Hf), ωB97M-V is off by a mean of 18 kJ/mol (4.8%), and passes the marks that were set beforehand."], "members": [{"member": "YCp3 (X = Cp)", "note": "The DFT code warned of YCp2 in CCSD(T) (large singles), so that method's value is less sure.", "ωB97M-V": 410.6, "PBE0-D3(BJ)": 388.2, "r²SCAN-D4": 382.6, "ωB97M(2)": 405.1, "CCSD(T)": 407.4}, {"member": "Y(MeCp)3 (X = MeCp, methylcyclopentadienyl)", "note": "The DFT code warned of Y(MeCp)2 in CCSD(T) (large singles), so that method's value is less sure.", "ωB97M-V": 397.6, "PBE0-D3(BJ)": 375.5, "r²SCAN-D4": 367.0, "ωB97M(2)": 393.2, "CCSD(T)": 397.0}, {"member": "Y(EtCp)3 (X = EtCp, ethylcyclopentadienyl)", "ωB97M-V": 403.2, "PBE0-D3(BJ)": 379.7, "r²SCAN-D4": 371.6, "ωB97M(2)": 398.9}, {"member": "Y(iPrCp)3 (X = iPrCp, isopropylcyclopentadienyl)", "ωB97M-V": 410.4, "PBE0-D3(BJ)": 385.4, "r²SCAN-D4": 377.5, "ωB97M(2)": 404.5}, {"member": "Y(C5Me5)3 (X = C5Me5, pentamethylcyclopentadienyl)", "ωB97M-V": 241.9, "PBE0-D3(BJ)": 201.2, "r²SCAN-D4": 197.4, "ωB97M(2)": 229.1}, {"member": "Y(allyl)3 (X = allyl, allyl)", "note": "The DFT code warned of allyl in CCSD(T) (reference not lowest), so that method's value is less sure.", "ωB97M-V": 315.0, "PBE0-D3(BJ)": 294.6, "r²SCAN-D4": 291.6, "ωB97M(2)": 309.6, "CCSD(T)": 309.4}, {"member": "YH3 (X = H)", "ωB97M-V": 306.0, "PBE0-D3(BJ)": 284.8, "r²SCAN-D4": 288.1, "ωB97M(2)": 295.2, "CCSD(T)": 305.0}, {"member": "YMe3 (X = Me)", "ωB97M-V": 280.5, "PBE0-D3(BJ)": 261.7, "r²SCAN-D4": 250.1, "ωB97M(2)": 268.6, "CCSD(T)": 273.3}, {"member": "Y(nPr)3 (X = nPr, propyl)", "ωB97M-V": 287.8, "PBE0-D3(BJ)": 263.6, "r²SCAN-D4": 254.8, "ωB97M(2)": 278.4, "CCSD(T)": 284.4}, {"member": "Y(iPr)3 (X = iPr, isopropyl)", "ωB97M-V": 256.3, "PBE0-D3(BJ)": 235.6, "r²SCAN-D4": 224.9, "ωB97M(2)": 246.9, "CCSD(T)": 254.1}, {"member": "Y(iBu)3 (X = iBu, isobutyl)", "ωB97M-V": 299.1, "PBE0-D3(BJ)": 276.8, "r²SCAN-D4": 268.5, "ωB97M(2)": 291.9, "CCSD(T)": 298.8}, {"member": "Y(tBu)3 (X = tBu, tert-butyl)", "ωB97M-V": 247.7, "PBE0-D3(BJ)": 223.5, "r²SCAN-D4": 211.5, "ωB97M(2)": 238.9, "CCSD(T)": 246.9}, {"member": "Y(vinyl)3 (X = vinyl, vinyl)", "ωB97M-V": 352.4, "PBE0-D3(BJ)": 328.7, "r²SCAN-D4": 321.3, "ωB97M(2)": 341.4, "CCSD(T)": 345.4}, {"member": "YPh3 (X = Ph)", "ωB97M-V": 343.9, "PBE0-D3(BJ)": 321.2, "r²SCAN-D4": 309.7, "ωB97M(2)": 335.9, "CCSD(T)": 340.3}, {"member": "Y(SiH3)3 (X = SiH3, silyl)", "ωB97M-V": 239.7, "PBE0-D3(BJ)": 229.0, "r²SCAN-D4": 219.4, "ωB97M(2)": 232.4, "CCSD(T)": 242.6}, {"member": "Y(SiMe3)3 (X = SiMe3, trimethylsilyl)", "ωB97M-V": 228.4, "PBE0-D3(BJ)": 210.8, "r²SCAN-D4": 199.9, "ωB97M(2)": 221.4, "CCSD(T)": 232.6}, {"member": "YF3 (X = F)", "ωB97M-V": 652.4, "PBE0-D3(BJ)": 631.8, "r²SCAN-D4": 643.2, "ωB97M(2)": 637.1, "CCSD(T)": 644.9}, {"member": "YCl3 (X = Cl)", "ωB97M-V": 520.6, "PBE0-D3(BJ)": 509.0, "r²SCAN-D4": 516.1, "ωB97M(2)": 507.1, "CCSD(T)": 510.8}, {"member": "YBr3 (X = Br)", "ωB97M-V": 446.3, "PBE0-D3(BJ)": 445.6, "r²SCAN-D4": 453.2, "ωB97M(2)": 445.0, "CCSD(T)": 450.8}, {"member": "YI3 (X = I)", "ωB97M-V": 364.4, "PBE0-D3(BJ)": 369.1, "r²SCAN-D4": 372.5, "ωB97M(2)": 369.0, "CCSD(T)": 374.5}, {"member": "Y(NCO)3 (X = NCO, isocyanato)", "ωB97M-V": 515.0, "PBE0-D3(BJ)": 503.5, "r²SCAN-D4": 499.7, "ωB97M(2)": 509.2, "CCSD(T)": 513.5}, {"member": "Y(NH2)3 (X = NH2, amido)", "ωB97M-V": 414.5, "PBE0-D3(BJ)": 391.8, "r²SCAN-D4": 388.9, "ωB97M(2)": 402.1, "CCSD(T)": 405.6}, {"member": "Y(NHMe)3 (X = NHMe, methylamido)", "ωB97M-V": 373.1, "PBE0-D3(BJ)": 352.4, "r²SCAN-D4": 345.1, "ωB97M(2)": 362.5, "CCSD(T)": 369.5}, {"member": "Y(NHtBu)3 (X = NHtBu, tert-butylamido)", "ωB97M-V": 391.2, "PBE0-D3(BJ)": 368.1, "r²SCAN-D4": 359.6, "ωB97M(2)": 380.3, "CCSD(T)": 388.0}, {"member": "Y(NMe2)3 (X = NMe2, dimethylamido)", "ωB97M-V": 347.8, "PBE0-D3(BJ)": 326.7, "r²SCAN-D4": 317.1, "ωB97M(2)": 338.2, "CCSD(T)": 347.4}, {"member": "Y(NEtMe)3 (X = NEtMe, ethylmethylamido)", "ωB97M-V": 354.4, "PBE0-D3(BJ)": 332.2, "r²SCAN-D4": 326.5, "ωB97M(2)": 343.8, "CCSD(T)": 352.8}, {"member": "Y(NEt2)3 (X = NEt2, diethylamido)", "ωB97M-V": 369.9, "PBE0-D3(BJ)": 345.9, "r²SCAN-D4": 337.3, "ωB97M(2)": 358.3, "CCSD(T)": 368.8}, {"member": "Y(NiPr2)3 (X = NiPr2, diisopropylamido)", "ωB97M-V": 383.1, "PBE0-D3(BJ)": 359.2, "r²SCAN-D4": 346.3, "ωB97M(2)": 373.7}, {"member": "Y(hmds)3 (X = hmds, bis(trimethylsilyl)amido)", "note": "Without the double hybrid the functionals' values of the reaction energy still span 49 kJ/mol, and no CCSD(T) decides between them.", "ωB97M-V": 514.7, "PBE0-D3(BJ)": 493.0, "r²SCAN-D4": 465.6, "ωB97M(2)": 502.8}, {"member": "Y(OH)3 (X = OH, hydroxo)", "ωB97M-V": 522.3, "PBE0-D3(BJ)": 496.7, "r²SCAN-D4": 501.3, "ωB97M(2)": 509.9, "CCSD(T)": 516.8}, {"member": "Y(OMe)3 (X = OMe, methoxo)", "ωB97M-V": 460.0, "PBE0-D3(BJ)": 432.8, "r²SCAN-D4": 432.5, "ωB97M(2)": 451.0, "CCSD(T)": 462.6}, {"member": "Y(OEt)3 (X = OEt, ethoxo)", "ωB97M-V": 458.9, "PBE0-D3(BJ)": 430.7, "r²SCAN-D4": 430.2, "ωB97M(2)": 451.2, "CCSD(T)": 463.9}, {"member": "Y(OiPr)3 (X = OiPr, isopropoxo)", "ωB97M-V": 468.2, "PBE0-D3(BJ)": 439.7, "r²SCAN-D4": 438.3, "ωB97M(2)": 459.2, "CCSD(T)": 471.4}, {"member": "Y(OtBu)3 (X = OtBu, tert-butoxo)", "ωB97M-V": 470.5, "PBE0-D3(BJ)": 441.5, "r²SCAN-D4": 439.6, "ωB97M(2)": 461.5, "CCSD(T)": 474.0}, {"member": "Y(OSiMe3)3 (X = OSiMe3, trimethylsiloxo)", "ωB97M-V": 540.5, "PBE0-D3(BJ)": 513.9, "r²SCAN-D4": 510.3, "ωB97M(2)": 533.1, "CCSD(T)": 545.5}, {"member": "Y(SH)3 (X = SH, sulfanyl)", "ωB97M-V": 402.5, "PBE0-D3(BJ)": 392.6, "r²SCAN-D4": 398.2, "ωB97M(2)": 391.9, "CCSD(T)": 395.5}, {"member": "Y(SMe)3 (X = SMe, methanethiolato)", "ωB97M-V": 376.4, "PBE0-D3(BJ)": 368.1, "r²SCAN-D4": 366.7, "ωB97M(2)": 366.9, "CCSD(T)": 372.9}, {"member": "Y(OAc)3 (X = OAc, acetato)", "note": "The DFT code warned of OAc in CCSD(T) (other roots, reference not lowest), so that method's value is less sure.", "ωB97M-V": 606.7, "PBE0-D3(BJ)": 568.7, "r²SCAN-D4": 552.6, "ωB97M(2)": 596.8, "CCSD(T)": 605.3}, {"member": "Y(acac)3 (X = acac, acetylacetonato)", "note": "Without the double hybrid the functionals' values of the reaction energy still span 78 kJ/mol, and no CCSD(T) decides between them.", "ωB97M-V": 543.5, "PBE0-D3(BJ)": 478.4, "r²SCAN-D4": 465.2, "ωB97M(2)": 538.5}, {"member": "Y(tfac)3 (X = tfac, trifluoroacetylacetonato)", "note": "Without the double hybrid the functionals' values of the reaction energy still span 59 kJ/mol, and no CCSD(T) decides between them. The DFT code warned of Y(tfac)2 in r²SCAN-D4 (changed spin), so that method's value is less sure.", "ωB97M-V": 514.3, "PBE0-D3(BJ)": 467.4, "r²SCAN-D4": 454.9, "ωB97M(2)": 518.1}, {"member": "Y(hfac)3 (X = hfac, hexafluoroacetylacetonato)", "ωB97M-V": 491.9, "PBE0-D3(BJ)": 458.5, "r²SCAN-D4": 448.6, "ωB97M(2)": 498.0}, {"member": "Y(thd)3 (X = thd, 2,2,6,6-tetramethyl-3,5-heptanedionato)", "note": "Without the double hybrid the functionals' values of the reaction energy still span 77 kJ/mol, and no CCSD(T) decides between them. The DFT code warned of Y(thd)2 in ωB97M-V (changed spin), so that method's value is less sure. The DFT code warned of Y(thd)2 in ωB97M(2) (changed spin), so that method's value is less sure. The DFT code warned of Y(thd)2 in r²SCAN-D4 (changed spin), so that method's value is less sure.", "ωB97M-V": 563.8, "PBE0-D3(BJ)": 505.5, "r²SCAN-D4": 487.0, "ωB97M(2)": 560.9}, {"member": "Y(acnac)3 (X = acnac, 4-methylamino-3-penten-2-onato)", "note": "Without the double hybrid the functionals' values of the reaction energy still span 78 kJ/mol, and no CCSD(T) decides between them.", "ωB97M-V": 519.2, "PBE0-D3(BJ)": 454.3, "r²SCAN-D4": 441.2, "ωB97M(2)": 514.6}, {"member": "Y(nacnac)3 (X = nacnac, N,N'-dimethyl-2,4-pentanediiminato)", "note": "Without the double hybrid the functionals' values of the reaction energy still span 76 kJ/mol, and no CCSD(T) decides between them.", "ωB97M-V": 490.7, "PBE0-D3(BJ)": 429.0, "r²SCAN-D4": 415.0, "ωB97M(2)": 485.1}, {"member": "Y(Me-amd)3 (X = Me-amd, N,N'-dimethylacetamidinato)", "ωB97M-V": 483.8, "PBE0-D3(BJ)": 455.4, "r²SCAN-D4": 446.5, "ωB97M(2)": 478.8}, {"member": "Y(iPr-fmd)3 (X = iPr-fmd, N,N'-diisopropylformamidinato)", "note": "Without the double hybrid the functionals' values of the reaction energy still span 46 kJ/mol, and no CCSD(T) decides between them.", "ωB97M-V": 523.1, "PBE0-D3(BJ)": 492.5, "r²SCAN-D4": 477.2, "ωB97M(2)": 514.7}, {"member": "Y(iPr-amd)3 (X = iPr-amd, N,N'-diisopropylacetamidinato)", "note": "Without the double hybrid the functionals' values of the reaction energy still span 49 kJ/mol, and no CCSD(T) decides between them.", "ωB97M-V": 517.9, "PBE0-D3(BJ)": 480.4, "r²SCAN-D4": 469.2, "ωB97M(2)": 506.0}, {"member": "Y(guan)3 (X = guan, N,N'-diisopropyl-2-dimethylamidoguanidinato)", "note": "Without the double hybrid the functionals' values of the reaction energy still span 56 kJ/mol, and no CCSD(T) decides between them.", "ωB97M-V": 519.1, "PBE0-D3(BJ)": 482.2, "r²SCAN-D4": 462.8, "ωB97M(2)": 501.4}, {"member": "Y(triaz)3 (X = triaz, 1,3-diisopropyltriazenido)", "note": "Without the double hybrid the functionals' values of the reaction energy still span 63 kJ/mol, and no CCSD(T) decides between them.", "ωB97M-V": 507.1, "PBE0-D3(BJ)": 467.8, "r²SCAN-D4": 443.6, "ωB97M(2)": 505.6}, {"member": "Y(dmae)3 (X = dmae, 2-dimethylaminoethoxo)", "note": "Without the double hybrid the functionals' values of the reaction energy still span 63 kJ/mol, and no CCSD(T) decides between them.", "ωB97M-V": 549.8, "PBE0-D3(BJ)": 500.8, "r²SCAN-D4": 486.5, "ωB97M(2)": 535.2}, {"member": "Y(dmap)3 (X = dmap, 1-dimethylamino-2-propoxo)", "note": "Without the double hybrid the functionals' values of the reaction energy still span 64 kJ/mol, and no CCSD(T) decides between them.", "ωB97M-V": 553.4, "PBE0-D3(BJ)": 504.4, "r²SCAN-D4": 489.4, "ωB97M(2)": 539.0}, {"member": "Y(dmamp)3 (X = dmamp, 1-dimethylamino-2-methyl-2-propoxo)", "note": "Without the double hybrid the functionals' values of the reaction energy still span 68 kJ/mol, and no CCSD(T) decides between them.", "ωB97M-V": 552.1, "PBE0-D3(BJ)": 500.1, "r²SCAN-D4": 484.5, "ωB97M(2)": 537.5}, {"member": "Y(mmp)3 (X = mmp, 1-methoxy-2-methyl-2-propoxo)", "note": "Without the double hybrid the functionals' values of the reaction energy still span 48 kJ/mol, and no CCSD(T) decides between them.", "ωB97M-V": 558.3, "PBE0-D3(BJ)": 517.4, "r²SCAN-D4": 510.4, "ωB97M(2)": 546.1}, {"member": "Y(dmp)3 (X = dmp, 3-dimethylaminopropyl)", "note": "Without the double hybrid the functionals' values of the reaction energy still span 54 kJ/mol, and no CCSD(T) decides between them.", "ωB97M-V": 360.7, "PBE0-D3(BJ)": 319.6, "r²SCAN-D4": 306.7, "ωB97M(2)": 345.1}], "agreement": {"margin": 4.0, "all methods": {"on_each_member's_sign": {"agree": 54, "disagree": 0}, "on_each_pair's_order": {"agree": 1290, "disagree": 81, "too_close_to_tell": 60}}, "PBE0-D3(BJ) against ωB97M-V": {"on_each_member's_sign": {"agree": 54, "disagree": 0}, "on_each_pair's_order": {"agree": 1331, "disagree": 41, "too_close_to_tell": 59}, "mean_difference": -28.4, "mean_absolute_difference_as_percent_of_the_mean_size": 6.7, "mean_absolute_difference_in_changes_between_members_as_percent_of_their_mean_size": 13.3}, "r²SCAN-D4 against ωB97M-V": {"on_each_member's_sign": {"agree": 54, "disagree": 0}, "on_each_pair's_order": {"agree": 1314, "disagree": 60, "too_close_to_tell": 57}, "mean_difference": -36.2, "mean_absolute_difference_as_percent_of_the_mean_size": 8.6, "mean_absolute_difference_in_changes_between_members_as_percent_of_their_mean_size": 18.5}, "ωB97M(2) against ωB97M-V": {"on_each_member's_sign": {"agree": 54, "disagree": 0}, "on_each_pair's_order": {"agree": 1366, "disagree": 7, "too_close_to_tell": 58}, "mean_difference": -8.44, "mean_absolute_difference_as_percent_of_the_mean_size": 2.1, "mean_absolute_difference_in_changes_between_members_as_percent_of_their_mean_size": 4.4}, "CCSD(T) against ωB97M-V": {"on_each_member's_sign": {"agree": 33, "disagree": 0}, "on_each_pair's_order": {"agree": 513, "disagree": 2, "too_close_to_tell": 13}, "mean_difference": -1.48, "mean_absolute_difference_as_percent_of_the_mean_size": 1.0, "mean_absolute_difference_in_changes_between_members_as_percent_of_their_mean_size": 4.4}}}, {"quantity": "the length of the bond that breaks, in Å", "methods_and_checks": ["Relaxed in PBE0-D3(BJ), in the DFT code. On 33 measured gas-phase bond lengths, PBE0-D3(BJ) is off by a mean of 0.009 Å (0.5%), and passes the marks that were set beforehand."], "members": [{"member": "YH3 (X = H)", "PBE0-D3(BJ)": 1.977}, {"member": "YMe3 (X = Me)", "PBE0-D3(BJ)": 2.338}, {"member": "Y(nPr)3 (X = nPr, propyl)", "PBE0-D3(BJ)": 2.35}, {"member": "Y(iPr)3 (X = iPr, isopropyl)", "PBE0-D3(BJ)": 2.332}, {"member": "Y(iBu)3 (X = iBu, isobutyl)", "PBE0-D3(BJ)": 2.353}, {"member": "Y(tBu)3 (X = tBu, tert-butyl)", "PBE0-D3(BJ)": 2.335}, {"member": "Y(vinyl)3 (X = vinyl, vinyl)", "PBE0-D3(BJ)": 2.306}, {"member": "YPh3 (X = Ph)", "PBE0-D3(BJ)": 2.31}, {"member": "Y(SiH3)3 (X = SiH3, silyl)", "PBE0-D3(BJ)": 2.883}, {"member": "Y(SiMe3)3 (X = SiMe3, trimethylsilyl)", "PBE0-D3(BJ)": 2.884}, {"member": "YF3 (X = F)", "PBE0-D3(BJ)": 1.991}, {"member": "YCl3 (X = Cl)", "PBE0-D3(BJ)": 2.431}, {"member": "YBr3 (X = Br)", "PBE0-D3(BJ)": 2.58}, {"member": "YI3 (X = I)", "PBE0-D3(BJ)": 2.796}, {"member": "Y(NCO)3 (X = NCO, isocyanato)", "PBE0-D3(BJ)": 2.138}, {"member": "Y(NH2)3 (X = NH2, amido)", "PBE0-D3(BJ)": 2.15}, {"member": "Y(NHMe)3 (X = NHMe, methylamido)", "PBE0-D3(BJ)": 2.151}, {"member": "Y(NHtBu)3 (X = NHtBu, tert-butylamido)", "PBE0-D3(BJ)": 2.157}, {"member": "Y(NMe2)3 (X = NMe2, dimethylamido)", "PBE0-D3(BJ)": 2.154}, {"member": "Y(NEtMe)3 (X = NEtMe, ethylmethylamido)", "PBE0-D3(BJ)": 2.161}, {"member": "Y(NEt2)3 (X = NEt2, diethylamido)", "PBE0-D3(BJ)": 2.173}, {"member": "Y(NiPr2)3 (X = NiPr2, diisopropylamido)", "PBE0-D3(BJ)": 2.19}, {"member": "Y(hmds)3 (X = hmds, bis(trimethylsilyl)amido)", "PBE0-D3(BJ)": 2.198}, {"member": "Y(OH)3 (X = OH, hydroxo)", "PBE0-D3(BJ)": 2.023}, {"member": "Y(OMe)3 (X = OMe, methoxo)", "PBE0-D3(BJ)": 2.025}, {"member": "Y(OEt)3 (X = OEt, ethoxo)", "PBE0-D3(BJ)": 2.026}, {"member": "Y(OiPr)3 (X = OiPr, isopropoxo)", "PBE0-D3(BJ)": 2.026}, {"member": "Y(OtBu)3 (X = OtBu, tert-butoxo)", "PBE0-D3(BJ)": 2.025}, {"member": "Y(OSiMe3)3 (X = OSiMe3, trimethylsiloxo)", "PBE0-D3(BJ)": 2.042}, {"member": "Y(SH)3 (X = SH, sulfanyl)", "PBE0-D3(BJ)": 2.544}, {"member": "Y(SMe)3 (X = SMe, methanethiolato)", "PBE0-D3(BJ)": 2.531}]}]}